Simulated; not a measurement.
{"conductor": "Ag (fcc)", "space_group": "Fm-3m (225)", "shape": "a free-standing (111) film", "atoms_in_the_bare_cut's_repeat": "Ag5", "cover_on_the_upper_face": "N", "nominal_thickness_nm_at_r²SCAN's_lattice": 1.19, "series": ["The (111) films of Ag (fcc), with N on the upper face", "Covers on the 1.19 nm (111) film of Ag (fcc)"], "about": "The ballistic conductance counts the channels that are open along the current, with the atoms at rest. It's the most that this perfect periodic structure could pass, with ideal contacts, and isn't a resistivity: a real line conducts far less once it's longer than a mean free path, and roughness can scatter its surface's states most.", "method": "Plane-wave PAW DFT in VASP, in r²SCAN, PBEsol and RPBE, at 450 eV, with the datasets N and Ag, about 13 Å of vacuum and no dipole correction. The structure is r²SCAN's, and in PBEsol and RPBE it's scaled evenly to that method's own bulk volume, without being relaxed again. The self-consistent run, which gives the work function, has a Gaussian smearing of 0.06 eV, and k-points that span 96 Å or more. In its fixed potential we took the bands and their slopes at 144 k-points in r²SCAN. Our own script then continued each level linearly across its cell of that mesh, found the chemical potential at 300 K, and averaged the number of open channels over the electrons' energies. The bulk's values are calculated likewise, along the same direction. The nominal thickness is that of a layer that holds the conductor's atoms at the bulk's mean volume for an atom. The adsorption energy is over the bare film and half of a molecule of N2, at 0 K and with no zero-point energy, so a negative one binds. 1 fΩ m² is 10⁻¹⁵ Ω m², and one quantum is 77.5 µS.", "structure_found_by": "It's a flat cut through the crystal. It keeps r²SCAN's bulk lattice along its plane, in the shortest repeat. PBEsol relaxed all its atoms, both as cut and from a shaken start with no symmetry. The shaken one ended no lower, to within 4 meV, so r²SCAN then relaxed the other. Longer repeats and other packings weren't searched, so it needn't be the lowest form, and a real film might reconstruct or break up. One N atom in each 2 of those repeats was then set on the upper face at 6 places in turn, and the whole film was shaken and relaxed in PBEsol. Those ended up to 0.11 eV apart, and r²SCAN relaxed the lowest, in any symmetry that it nearly had and that cost it no energy. It did the same for the next that was over 0.02 eV higher, and this is the lower of the two. Other coverages, other orders and starts beneath the face weren't tried. The cover has one atom in every 2 repeats of the bare film, or 6.9 per nm². It's perfectly ordered, so it changes the bands but scatters nothing. Its atoms lie 2.9 Å apart, in rows that are 5.0 Å apart and run at 60° to [10-1] and 30° to [1-21]. r²SCAN's relaxation has 0.1 eV of smearing, and k-points that span 40 Å or more. With those it also tried a start with parallel moments and one with mixed signs. The cell is 0.012 eV lower with moments, so it was relaxed again with them, and the other methods start from those. Each method's final run also started from larger moments, whose state is taken, with no further relaxation, if it's over 3 meV lower. Another magnetic order may be lower still.", "tests": "Our sums gave free electrons' exact conductance within 1% in one, two and three dimensions, but they can miscount at a node or a small gap, usually upwards, unless the mesh there is very fine. Several metals' bulk conductances are within about 1% of those that a second code, our DFT code, gave by another method, and CoSi's and CuAl2's within 3%. A finer mesh moved most tested bulks' by at most about 1%. In seven films, of Cu, Ru, Mo, NiAl, MoP, CoSi and NbAs, a cutoff of 600 eV, 5 Å more vacuum, denser k-points or a finer mesh for the bands moved r²SCAN's conductance by at most 1.1%, its excess energy by 0.4% and its work function by 0.03 eV (0.7%). ", "lab_check": "The conductance hasn't been checked against measurements. The work functions missed our check, on 24 clean faces of ten elements, in films of 1.5 nm or more, against Derry, Kern and Worth's recommended values (as arXiv:1902.07811 quotes them). On average r²SCAN's were 0.28 eV (5.9%) off, PBEsol's 0.20 eV (4.2%) and RPBE's 0.41 eV (8.7%), mostly too low, where our mark was 5%. Their changes between faces were 38 to 43% off, against a mark of 35%, though about 89% had the right sign.", "doubts": ["Some of these results are doubtful; see the notes after them."], "results": {"r²SCAN": {"ballistic_conductance_along": {"[10-1]": {"in_quanta_of_2e2_over_h_per_nm_of_width": 8.23, "per_area_of_the_cross_section_per_fOhm_m2": 0.538, "the_bulk's_per_fOhm_m2": 0.907, "over_the_bulk's": 0.593, "over_the_bare_film's": 0.584, "quanta_with_the_chemical_potential_shifted_by_eV": {"-0.2": 7.99, "-0.1": 7.85, "+0.1": 8.84, "+0.2": 8.84}, "percent_in_the_up_spin": 49, "conductivity_over_the_bulk's_if_all_states_had_one_lifetime": 0.387}, "[1-21]": {"in_quanta_of_2e2_over_h_per_nm_of_width": 9.31, "per_area_of_the_cross_section_per_fOhm_m2": 0.609, "the_bulk's_per_fOhm_m2": 0.868, "over_the_bulk's": 0.701, "over_the_bare_film's": 0.699, "quanta_with_the_chemical_potential_shifted_by_eV": {"-0.2": 8.86, "-0.1": 8.75, "+0.1": 9.75, "+0.2": 9.17}, "percent_in_the_up_spin": 47, "conductivity_over_the_bulk's_if_all_states_had_one_lifetime": 0.452}}, "density_of_states_at_the_chemical_potential_per_eV_and_atom_of_the_conductor": 0.321, "the_bulk's_density_of_states": 0.258, "mean_of_the_two_faces'_work_functions_eV": 5.29, "adsorption_energy_eV_per_atom": 3.24, "moments_in_the_atoms'_spheres_muB": {"least": 0.0, "most": 0.19, "sum": 0.24}}, "PBEsol": {"lengths_scaled_by": 0.9872, "ballistic_conductance_along": {"[10-1]": {"in_quanta_of_2e2_over_h_per_nm_of_width": 8.44, "per_area_of_the_cross_section_per_fOhm_m2": 0.559, "the_bulk's_per_fOhm_m2": 0.925, "over_the_bulk's": 0.605, "over_the_bare_film's": 0.603, "quanta_with_the_chemical_potential_shifted_by_eV": {"-0.2": 8.49, "-0.1": 8.5, "+0.1": 7.83, "+0.2": 8.35}, "conductivity_over_the_bulk's_if_all_states_had_one_lifetime": 0.365}, "[1-21]": {"in_quanta_of_2e2_over_h_per_nm_of_width": 9.47, "per_area_of_the_cross_section_per_fOhm_m2": 0.627, "the_bulk's_per_fOhm_m2": 0.886, "over_the_bulk's": 0.708, "over_the_bare_film's": 0.725, "quanta_with_the_chemical_potential_shifted_by_eV": {"-0.2": 10.2, "-0.1": 10.1, "+0.1": 7.92, "+0.2": 8.45}, "conductivity_over_the_bulk's_if_all_states_had_one_lifetime": 0.388}}, "density_of_states_at_the_chemical_potential_per_eV_and_atom_of_the_conductor": 0.377, "the_bulk's_density_of_states": 0.262, "mean_of_the_two_faces'_work_functions_eV": 5.38, "adsorption_energy_eV_per_atom": 2.98, "moments_in_the_atoms'_spheres_muB": "none"}, "RPBE": {"lengths_scaled_by": 1.0253, "ballistic_conductance_along": {"[10-1]": {"in_quanta_of_2e2_over_h_per_nm_of_width": 7.61, "per_area_of_the_cross_section_per_fOhm_m2": 0.485, "the_bulk's_per_fOhm_m2": 0.867, "over_the_bulk's": 0.56, "over_the_bare_film's": 0.553, "quanta_with_the_chemical_potential_shifted_by_eV": {"-0.2": 8.14, "-0.1": 7.78, "+0.1": 8.16, "+0.2": 8.33}, "percent_in_the_up_spin": 47, "conductivity_over_the_bulk's_if_all_states_had_one_lifetime": 0.368}, "[1-21]": {"in_quanta_of_2e2_over_h_per_nm_of_width": 8.58, "per_area_of_the_cross_section_per_fOhm_m2": 0.547, "the_bulk's_per_fOhm_m2": 0.829, "over_the_bulk's": 0.66, "over_the_bare_film's": 0.655, "quanta_with_the_chemical_potential_shifted_by_eV": {"-0.2": 9.41, "-0.1": 8.82, "+0.1": 8.85, "+0.2": 8.37}, "percent_in_the_up_spin": 45, "conductivity_over_the_bulk's_if_all_states_had_one_lifetime": 0.405}}, "density_of_states_at_the_chemical_potential_per_eV_and_atom_of_the_conductor": 0.341, "the_bulk's_density_of_states": 0.284, "mean_of_the_two_faces'_work_functions_eV": 5.11, "adsorption_energy_eV_per_atom": 3.44, "moments_in_the_atoms'_spheres_muB": {"least": 0.0, "most": 0.11, "sum": 0.15}}}, "agreement_on_the_conductance_per_area": {"[10-1]": {"range_across_methods_as_percent_of_their_mean": 14, "it_is": "below the bulk's in every method"}, "[1-21]": {"range_across_methods_as_percent_of_their_mean": 13, "it_is": "below the bulk's in every method"}}, "inside_the_film": {"about": "In r²SCAN. The shares of the conductance along [10-1] weigh each state by its projections on the atoms' spheres, which favour d orbitals.", "layers": 5, "spacings_of_the_top_layers_in_the_bulk_and_here_A": [[2.37, 2.384], [2.37, 2.362], [2.37, 2.37]], "the_cover": {"atoms_per_nm2": 6.9, "height_over_the_conductor's_highest_atom_A": 1.02, "bonds_within_1.25_times_its_shortest_A": {"Ag": [2.03, 2.03, 2.06]}, "percent_of_the_conductance": 11.7}, "percent_of_the_conductance_by_layer_from_the_top": [["Ag2", 13.4], ["Ag2", 15.8], ["Ag2", 20.8], ["Ag2", 20.4], ["Ag2", 17.9]]}, "structure_in_r²SCAN": {"repeat_A": [[4.3541, 2.5138, 0.0], [-1.4514, 2.5138, 0.0]], "currents'_directions": {"[10-1]": [1.0, 0.0, 0.0], "[1-21]": [0.0, -1.0, 0.0]}, "atoms_A": [["Ag", 1.466, 0.848, 7.518], ["Ag", 0.008, 0.006, 9.865], ["Ag", 2.905, 1.679, 12.239], ["Ag", 1.464, 0.847, 14.613], ["Ag", 0.055, 0.034, 16.923], ["Ag", 2.914, 3.36, 7.506], ["Ag", 1.464, 2.523, 9.872], ["Ag", 4.36, 4.195, 12.237], ["Ag", 2.907, 3.356, 14.588], ["Ag", 1.344, 2.454, 17.046], ["N", 2.926, 1.691, 18.067]], "their_moments_muB": [0.0, 0.0, 0.0, 0.0, 0.04, 0.0, 0.0, 0.0, 0.0, 0.01, 0.19]}, "notes_on_the_results": {"doubts": ["It has moments in r²SCAN, unlike the bulk in these runs. r²SCAN tends to overestimate a metal's moments, so they may be too large or spurious.", "The methods differ by over half on the largest moment, which is part of their spread.", "In r²SCAN the cover is unstable to its molecules at this coverage."]}, "run_times": ["r²SCAN relaxation of a bulk crystal, in VASP (1 atoms): 16 s on 16 vCPUs (Intel Xeon).", "r²SCAN bands of a bulk crystal, in VASP (1 atoms): 154 s on 16 vCPUs (AMD EPYC).", "PBEsol relaxation of a bulk crystal, in VASP, 2 runs (1 atoms): 5 to 8 s each on 16 vCPUs (Intel Xeon).", "PBEsol bands of a bulk crystal, in VASP (1 atoms): 69 s on 16 vCPUs (AMD EPYC).", "RPBE relaxation of a bulk crystal, in VASP, 2 runs (1 atoms): 6 to 12 s each on 16 vCPUs (Intel Xeon).", "RPBE bands of a bulk crystal, in VASP (1 atoms): 113 s on 16 vCPUs (Intel Xeon).", "PBEsol relaxation of a film, in VASP, 10 runs (5 to 11 atoms): 54 to 959 s each on 16 vCPUs (AMD EPYC, Intel Xeon).", "r²SCAN relaxation of a film, in VASP, 5 runs (5 to 11 atoms): 135 to 1,562 s each on 16 vCPUs (AMD EPYC, Intel Xeon).", "r²SCAN single point of a film, in VASP, 8 runs (5 to 11 atoms): 100 to 3,118 s each on 16 vCPUs (AMD EPYC, Intel Xeon).", "r²SCAN bands of a film, in VASP, 2 runs (5 to 11 atoms): 269 to 4,751 s each on 16 vCPUs (AMD EPYC, Intel Xeon).", "r²SCAN single point of a bulk crystal, in VASP (1 atoms): 225 s on 16 vCPUs (Intel Xeon).", "PBEsol bands of a film, in VASP, 2 runs (5 to 11 atoms): 103 to 4,307 s each on 16 vCPUs (AMD EPYC, Intel Xeon).", "PBEsol single point of a bulk crystal, in VASP (1 atoms): 108 s on 16 vCPUs (AMD EPYC).", "RPBE bands of a film, in VASP, 2 runs (5 to 11 atoms): 239 to 2,183 s each on 16 vCPUs (AMD EPYC).", "RPBE single point of a bulk crystal, in VASP (1 atoms): 124 s on 16 vCPUs (AMD EPYC).", "PBEsol relaxation of a film, in VASP, which ended unfinished (11 atoms): 1,541 s on 16 vCPUs (AMD EPYC).", "r²SCAN relaxation of a molecule, in VASP, 2 runs (2 atoms): 21 to 35 s each on 16 vCPUs (AMD EPYC).", "r²SCAN single point of a molecule, in VASP (2 atoms): 20 s on 16 vCPUs (AMD EPYC).", "PBEsol single point of a film, in VASP, 2 runs (5 to 11 atoms): 148 to 1,753 s each on 16 vCPUs (AMD EPYC, Intel Xeon).", "PBEsol relaxation of a molecule, in VASP, 2 runs (2 atoms): 8 to 25 s each on 16 vCPUs (AMD EPYC, Intel Xeon).", "PBEsol single point of a molecule, in VASP (2 atoms): 11 s on 16 vCPUs (AMD EPYC).", "RPBE single point of a film, in VASP, 2 runs (5 to 11 atoms): 232 to 1,602 s each on 16 vCPUs (AMD EPYC).", "RPBE relaxation of a molecule, in VASP, 2 runs (2 atoms): 7 to 18 s each on 16 vCPUs (AMD EPYC, Intel Xeon).", "RPBE single point of a molecule, in VASP (2 atoms): 19 s on 16 vCPUs (AMD EPYC)."]}